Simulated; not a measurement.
{"formula": "Fr2YbAgBr6", "space_group": "Fm-3m", "property": "Bader charges", "method": {"name": "r²SCAN+rVV10, with Bader's analysis of the density", "program": "our DFT code", "known_error": "In our tests on over 100 crystals, our DFT code's and VASP's mean charges of an element differed by 0.01 e in the median, and by about 0.3 e at most, in perchlorates, where our DFT code's match a calculation with all the electrons."}, "notes": ["A Bader charge is not an oxidation state: in a salt it's usually smaller, and in an alloy it also counts how the atoms share the space.", "Our own script averages the atoms' charges, and gives any maximum of the density on a bond between two like atoms of a non-metal or metalloid to those atoms.", "The values leave out spin–orbit coupling.", "The remaining notes are on the crystal's structure and ground state.", "Nearly all the compounds of Fr from which the hull is built are copies of like elements' compounds, so a missing competing phase is likelier than usual.", "r²SCAN binds trivalent Yb too weakly, by about 0.6 eV for each Yb atom beyond its usual error, and divalent YbCl₂ by 0.4, in our tests against measurement. It also puts Yb's filled 4f levels too high, which narrows the gap of a compound of divalent Yb or closes it.", "Beside the open 4f shell of trivalent Ce, Eu or Yb, the gap in r²SCAN+rVV10 usually opens at the 4f levels, and was 4 to 8 times too narrow in our tests on five oxides.", "r²SCAN+rVV10 can choose the wrong magnetic order, or give one to a crystal that really has none."], "caution": "The crystal's structure or ground state is in some doubt; see the notes after the results.", "structure": {"cell": {"a": 11.113}, "sites": [["Fr", "8c", 0.25, 0.25, 0.25], ["Ag", "4a", 0, 0, 0], ["Yb", "4b", 0.5, 0.5, 0.5], ["Br", "24e", 0.2521, 0, 0]], "relaxed_in": "r²SCAN+rVV10", "starting_structure": "a guess, made by putting other elements into another crystal's structure, with its cell estimated from like compounds, by learned potentials and a fit to DFT's volumes"}, "values": {"mean_charges_e": {"Fr": 0.87, "Ag": 0.6, "Yb": 1.88, "Br": -0.7}, "mean_basin_volumes_Å3": {"Fr": 43.0, "Ag": 18.9, "Yb": 14.7, "Br": 37.3}}, "ground_state": {"method": "r²SCAN+rVV10", "program": "our DFT code", "energy_above_hull_meV_per_atom": 0, "magnetic_order": "antiferromagnetic"}, "notes_on_the_results": {"notes": ["The remaining notes are on the crystal's structure and ground state.", "In its magnetic order, a distortion strains the crystal by up to 0.5% and shifts atoms by up to 0.02 Å, which is averaged out in the structure that is given."]}, "run_times": {"this_property": ["Our DFT code, r²SCAN+rVV10 single point with Bader charges (20 atoms, 196 k-points, spin-polarised): 6.0 min on 16 vCPUs (Intel Xeon)."]}}